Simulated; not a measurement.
{"formula": "Ca3Si2N2", "space_group": "P2_1/m", "property": "relaxed structure and formation energy", "method": {"name": "r²SCAN", "program": "dft", "known_error": "On compounds other than oxides and halides in our tests, it missed measured formation enthalpies by 0.06 eV per atom and volumes by 1.6% on average. Its competing phases and elements may have used any of our builds. Put on one zero, their energies agreed within 0.13 meV per atom in nine of ten, but about one magnetic run in fifty ended in another state."}, "notes": ["A learned potential took the relaxation's first steps, and DFT finished it. No distortion of lower symmetry was looked for, except any that an order of spins or orbitals brings, so the crystal may be unstable against one.", "The hull is built from a list of measured and predicted phases of these elements, in the same method. Most of those were relaxed by a learned potential and then loosely by DFT, which in a few left the potential's cell as it was.", "The states at the Fermi level are averaged over about 0.1 eV.", "A label such as Ca1 counts that element's sites, in the structure's order.", "The formation energy is relative to fcc Ca, diamond Si and N₂ molecules.", "Our list of phases has no other structure of this formula, so none was compared."], "structure": {"cell": {"a": 8.435, "b": 3.665, "c": 9.059, "beta": 112.24}, "sites": [["Ca", "2e", 0.0243, 0.25, 0.1712], ["Ca", "2e", 0.6152, 0.25, 0.8544], ["Ca", "2e", 0.8177, 0.25, 0.4425], ["Si", "2e", 0.2507, 0.25, 0.8476], ["Si", "2e", 0.4157, 0.25, 0.4449], ["N", "2e", 0.0691, 0.25, 0.6742], ["N", "2e", 0.1868, 0.25, 0.0082]], "relaxed_in": "r²SCAN", "before_relaxation": {"source": "a guess, made by putting other elements into a known structure and scaling its cell", "space_group": "P2_1/m", "cell": {"a": 8.516, "b": 3.661, "c": 9.096, "beta": 112.42}, "sites": [["Ca", "2e", 0.0202, 0.25, 0.1701], ["Ca", "2e", 0.6175, 0.25, 0.8522], ["Ca", "2e", 0.8165, 0.25, 0.4442], ["Si", "2e", 0.258, 0.25, 0.8485], ["Si", "2e", 0.4155, 0.25, 0.4441], ["N", "2e", 0.0733, 0.25, 0.6784], ["N", "2e", 0.1804, 0.25, 0.0108]]}}, "values": {"formation_energy_eV_per_atom": -0.98, "energy_above_hull_meV_per_atom": 87, "cohesive_energy_eV_per_atom": 4.57, "band_gap_eV": 0.0, "states_at_fermi_level_per_eV_per_atom": 0.14, "unenhanced_sommerfeld_coefficient_mJ_per_K2_per_mol_of_atoms": 0.32, "density_g_per_cm3": 2.62, "volume_Å3_per_atom": 18.52, "magnetic_order": "none", "dimensions_of_bonding": 3, "is_polar": false, "nearest_neighbours_Å": {"Si–N": 1.73, "Si–Si": 2.3, "Ca–N": 2.35}, "neighbours": {"Ca1": "5 N (1 at 2.36, 2 at 2.60 and 2 at 2.64 Å) and 3 Si (2 at 2.91 and 1 at 3.29 Å)", "Ca2": "2 N at 2.47 Å (96° apart) and 5 Si (1 at 3.05, 2 at 3.10 and 2 at 3.20 Å)", "Ca3": "3 N (1 at 2.35 and 2 at 2.48 Å) and 4 Si (2 at 3.07 and 2 at 3.13 Å)", "Si1": "2 N at 1.73 Å (108° apart) and 7 Ca at 2.91 to 3.10 Å", "Si2": "2 Si at 2.30 Å (105° apart) and 5 Ca (2 at 3.13, 2 at 3.20 and 1 at 3.29 Å) [2 more Ca at 3.40 to 3.45 Å]", "N1 and N2": "1 Si at 1.73 Å and 5 Ca at 2.35 to 2.64 Å [NSiCa₅ octahedron, uneven bonds, angles 80 to 97°]"}, "shortest_distances_of_other_pairs_Å": {"Ca–Ca": 3.39}, "lowest_mixture_of_other_formulas": [{"formula": "Ca5Si2N6", "space_group": "C2/c", "share_of_atoms": 0.619, "formation_energy_eV_per_atom": -1.348, "structure_is_from": "the Materials Project"}, {"formula": "CaSi", "space_group": "Cmcm", "share_of_atoms": 0.381, "formation_energy_eV_per_atom": -0.609, "structure_is_from": "the Materials Project"}], "energy_above_that_mixture_meV_per_atom": 87}, "notes_on_the_results": {"notes": ["Through its 5 N, Ca1 shares edges with 6 Ca, and corners with 8 Ca (Ca–N–Ca 97 to 173°). Through its 2 N, Ca2 shares an edge with 1 Ca, and corners with 6 Ca (Ca–N–Ca 96 to 173°). Through its 3 N, Ca3 shares edges with 3 Ca, and corners with 6 Ca (Ca–N–Ca 95 to 173°). That count leaves out Si.", "No moments survive from a start with parallel spins.", "Its electrons could fill whole bands, but these overlap the next by at least 1.64 eV."]}, "run_times": {"relaxation_and_ground_state": ["The learned potential PET-MAD, first guess at the structure, which DFT may not use (14 atoms): 8 s on 4 vCPUs (AMD EPYC).", "r²SCAN single point, 2 runs (14 atoms): 7 s (120 k-points, light settings) and 17 s (36 k-points, spin-polarised) on 4 vCPUs (AMD EPYC).", "r²SCAN single point, 2 runs (14 atoms): 10 s (120 k-points, spin-polarised, light settings) and 15 s (350 k-points) on 16 vCPUs (AMD EPYC).", "r²SCAN relaxation (14 atoms, 144 k-points, 6 steps): 15 s on 16 vCPUs (AMD EPYC).", "r²SCAN single point with band energies (14 atoms, 168 k-points, bands at 261 k-points): 21 s on 16 vCPUs (AMD EPYC).", "Together these used 18 vCPU-minutes."]}}